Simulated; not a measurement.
{"formula": "La3Pt4Sn4", "space_group": "Immm", "property": "optical response and colour of a metal", "method": {"name": "r²SCAN", "program": "dft", "known_error": "In our tests on 21 metals, its reflectance near 633 nm missed the measured one by 4 percentage points in the median, but by 19 to 28 in copper, TiN and AuAl₂, and in an earlier test by 38 in VN."}, "notes": ["The spectrum is that of independent particles, without local fields or spin–orbit coupling. The free electrons' damping isn't calculated, but taken as 0.1 eV. The transitions between bands are smeared by 0.1 eV, and their lifetimes, which would smooth peaks and dips, are left out.", "A reflectance is a flat surface's at normal incidence, and the colour is that of its mirror reflection in daylight. They and ε are means over polarisations. The film is free-standing and has that mean ε, and the sunlight is AM1.5G. The sphere is far smaller than the wavelength, and a value for a range is a mean over photon energy. The dip is the lowest clear local minimum from 390 to 750 nm, and its place is only rough.", "r²SCAN misplaces the f levels of La, so the transitions from or to them are unreliable.", "The lowest plasmon is taken as the first energy at which ε₁ rises through zero with an ε₂ under 2, or under 5 if that zero is sharp. The strongest peak of energy loss can lie far higher. Over 8 eV ε₁ often grazes zero, so the plasmon can be many eV wide, and another zero could have counted. Its energy hasn't been tested against measurement."], "caution": "The crystal's structure or ground state is in some doubt; see the notes after the results.", "structure": {"cell": {"a": 4.386, "b": 4.705, "c": 26.305}, "sites": [["La", "2a", 0, 0, 0], ["La", "4j", 0.5, 0, 0.3487], ["Pt", "4i", 0, 0, 0.2535], ["Pt", "4j", 0.5, 0, 0.0968], ["Sn", "4i", 0, 0, 0.4466], ["Sn", "4j", 0.5, 0, 0.1965]], "relaxed_in": "r²SCAN", "starting_structure": "a guess, made by putting other elements into a known structure and scaling its cell"}, "values": {"unscreened_plasma_energy_of_free_electrons_eV": 3.5, "least_unscreened_plasma_energy_over_polarisations_eV": 2.63, "polarisation_of_plasmon_and_onset": "along a", "lowest_plasmon_eV": 11.56, "interband_onset_eV": null, "reflectance_percent": {"450 nm": 36, "550 nm": 39, "633 nm": 41, "650 nm": 43}, "permittivity_at_633_nm": {"ε1": 1.1, "ε2": 11}, "dip_in_reflectance": {"wavelength_nm": 450, "reflectance_percent": 36}, "interband_ε2": {"0.5 eV": 56, "0.75 eV": 44, "1 eV": 26, "1.25 eV": 18, "1.5 eV": 13, "2 eV": 10, "3 eV": 11, "5 eV": 8.6}, "colour_CIELAB": {"L*": 69, "a*": 0, "b*": 3, "C*": 3}, "sunlight_absorbed_by_an_opaque_piece_percent": 49, "daylight_through_a_10_nm_film_percent": 40, "width_of_hyperbolic_range_eV": 0.0, "absorption_of_a_small_sphere_in_water_um2_per_um3": {"400 to 700 nm": 18, "700 to 1350 nm": 8.7}, "mean_interband_ε2_from_800_to_2500_nm": 30}, "ground_state": {"method": "r²SCAN", "program": "dft", "energy_above_hull_meV_per_atom": 89, "magnetic_order": "none"}, "notes_on_the_results": {"notes": ["The free electrons' plasma energy is 3.50 eV (4.1 along a, 3.6 along b and 2.6 along c). The plasmon is given for light polarised along a, where the crystal conducts best. That polarisation's ε₁ first rises through zero at 1.71 eV, but with an ε₂ of 9.5 that is too damped to count as a plasmon. The lowest zero that is sharp, or has little loss, is the plasmon at 11.56 eV.", "Up to 8 eV, the mean ε₂ of the transitions between bands has a local peak of 12 at 3.4 eV. For light polarised along a, the ε₂ of the transitions between bands is already over 1 at 0.3 eV, the lowest energy that is looked at, so no onset is given. A clear window, in which it stays under 1 just above the plasmon, is looked for only where the plasmon lies under 5 eV.", "At 633 nm, by axis, ε is 2.2 + 7.4i along a, 3.2 + 14i along b and −2.0 + 11i along c. Depending on the polarisation, it reflects 32% along a, 44% along b and 48% along c, a contrast of 15 points by the unrounded values.", "The absorption of a small sphere of it in water has no strong, clear peak between 0.5 and 5 eV, but rises to 54 μm² per μm³ by 5 eV. The sphere's plasmon needs ε₁ near −3.5 and a small ε₂.", "From 4.11 eV to 5.35 eV, ε₁ is negative for one polarisation and positive for another, and that is the widest of several such stretches. But to count as hyperbolic it has to be larger in size than ε₂ in both, and no such range is 0.05 eV wide. Within that stretch it comes nearest at 4.94 eV, where ε is 1.4 + 7.9i along a, −1.6 + 9.3i along b and −1.2 + 9.0i along c.", "The remaining notes are on the crystal's structure and ground state.", "Another structure of this formula, one from Alexandria in space group Immm too but with its atoms arranged differently, lies 36 meV per atom below the crystal."]}, "run_times": {"this_property": ["r²SCAN single point with independent-particle optics (11 atoms, 240 k-points, 216 bands, k·p interpolation between the k-points): 5.9 min on 4 vCPUs (Intel Xeon)."]}}